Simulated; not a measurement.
{"formula": "SrAu2BiSb", "space_group": "P2_1/m", "property": "orbital make-up of the electronic states", "method": {"name": "r²SCAN+rVV10, with Löwdin's projections of the states", "program": "our DFT code", "known_error": "In our tests on 61 crystals, our DFT code and VASP agreed within 0.05 eV on a centre and 1 point on a share nine times in ten, but another choice of orbitals often changes a share by 10 to 60% of itself, and typically moves a centre by 0.1 eV, or by 0.3 for an early metal's d and 0.7 for a metal's p."}, "notes": ["Our DFT code projects the states on free atoms' orbitals, made orthogonal by Löwdin's method, and our own script averages over energy, so counts and shares are approximate.", "A shell's centre is the mean energy of the middle 80% of its filled states, over all its element's atoms, and its marks are the means around their 10% and 90% points. Its count includes its share of the bonds, so a formally empty shell has one too.", "Energies are from the Fermi level, and states are counted down to −12 eV, or −17 for Bi 6s, Bi 6p, Sb 5s and Sb 5p. A shell may have gaps between its marks, so its centre is a mean and needn't be a level. Weight in a distant band can pull a mark far out, and the centre too.", "Densities of states are of both spins, and are converged to about 5%, except beside narrow peaks and in dips. Those at the Fermi level are averaged over about 0.1 eV, so beside a steep edge they take in its tail.", "The rest of the states lies in shells that aren't named, such as most elements' outer s, or in no orbital, as between the atoms. Most metals' empty p shells aren't projected on, so their neighbours' counts and shares take in part of that weight.", "The empty d shell of Sr is projected on for the shares, and not for the counts.", "The d shell of Sr is wide enough to take in part of the neighbours' states, so its weight at the Fermi level can be too high.", "These states are calculated without spin–orbit coupling, which would split Au 5d, Bi 6p and Sb 5p."], "structure": {"cell": {"a": 4.848, "b": 4.654, "c": 11.672, "beta": 90.45}, "sites": [["Sr", "2e", 0.2203, 0.25, 0.2329], ["Au", "2e", 0.2233, 0.25, 0.6555], ["Au", "2e", 0.826, 0.25, 0.0099], ["Bi", "2e", 0.7427, 0.25, 0.5009], ["Sb", "2e", 0.326, 0.25, 0.8778]], "relaxed_in": "r²SCAN+rVV10", "starting_structure": "a calculated one, made by putting other elements into a structure from the Materials Project or the Crystallography Open Database and relaxing it with the learned potential PET-OMat"}, "values": {"filled_shells": {"Au 5d": {"electrons_per_atom": 9.7, "centre_eV": -4.96, "lower_mark_eV": -6.1, "upper_mark_eV": -3.5}, "Bi 6s": {"electrons_per_atom": 1.9, "centre_eV": -11.07, "lower_mark_eV": -12.9, "upper_mark_eV": -4.7}, "Bi 6p": {"electrons_per_atom": 3.6, "centre_eV": -3.21, "lower_mark_eV": -6.7, "upper_mark_eV": -0.7}, "Sb 5s": {"electrons_per_atom": 1.8, "centre_eV": -9.9, "lower_mark_eV": -11.2, "upper_mark_eV": -3.5}, "Sb 5p": {"electrons_per_atom": 4.0, "centre_eV": -3.42, "lower_mark_eV": -6.5, "upper_mark_eV": -0.8}}, "states_at_the_fermi_level_per_eV_per_atom": 0.22, "mean_states_per_eV_per_atom_in_ranges_from_the_fermi_level": {"−1.5 to 0 eV": 0.38, "−0.3 to 0 eV": 0.23, "0 to 0.3 eV": 0.23, "0 to 1.5 eV": 0.29}, "shares_at_the_fermi_level_percent": {"Bi 6p": 38, "Sb 5p": 22, "Sr 4d": 14, "Au 5d": 12, "Bi 6s": 3, "Sb 5s": 1, "the rest": 10}, "states_at_the_fermi_level_per_eV_per_atom_of_its_element": {"Sr 4d": 0.16, "Au 5d": 0.067, "Bi 6s": 0.036, "Bi 6p": 0.42, "Sb 5s": 0.014, "Sb 5p": 0.24}}, "ground_state": {"method": "r²SCAN+rVV10", "program": "our DFT code", "energy_above_hull_meV_per_atom": 43, "magnetic_order": "none"}, "notes_on_the_results": {"notes": ["Within 1.5 eV of the Fermi level the density of states, per eV and atom and averaged over about 0.1 eV, is highest (0.60) at the upper end of that range. Within 1.5 eV of the Fermi level it is lowest (0.17) at +0.75 eV."]}, "run_times": {"this_property": ["Our DFT code, r²SCAN+rVV10 single point with density of states, 2 runs (10 atoms, 192 k-points, 1,176-point k-mesh for the density of states): 51 to 53 s each on 16 vCPUs (AMD EPYC).", "Of these, the runs added for the analysis of the shells (methods run: r²SCAN+rVV10) used 14 vCPU-minutes.", "Of these, the runs added for the analysis of the Fermi level (methods run: r²SCAN+rVV10) used 14 vCPU-minutes.", "A calculation may also rest on runs that weren't added for it."]}}